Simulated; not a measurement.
{"formula": "Rb2YUTe4", "space_group": "P2/m", "property": "effective masses", "method": {"name": "r²SCAN+rVV10 without spin–orbit coupling or phonons, as the bare bands' conductivity masses, averaged over each edge's carriers at 300 K", "program": "The DFT code and BoltzTraP2 26.3.1", "known_error": "We have no test on magnets or on bands as narrow as its holes', whose masses depend strongly on the functional, and whose real carriers often hop as small polarons."}, "notes": ["A carrier's mass is the harmonic mean over directions.", "The distance to the next band is the least at one k-point, among the states within 0.1 eV of the edge.", "The moments are held in their order, which a real crystal may have lost at 300 K. Another order, even of nearly the same energy, can halve or double a heavy mass.", "Values are capped at 50 mₑ. A heavier mass is only rough, and the interpolation's noise can make it far too light.", "In reality an actinide's 5f bands are much changed by spin–orbit coupling and by correlation, which are left out, so the figures for any edge that is made of them are only a rough guide.", "The remaining notes are on the crystal's structure and ground state.", "A partly filled 5f shell has several states in r²SCAN, and a calculation can end in one that is up to 0.1 eV per atom above the lowest, with another gap and another ranking of the magnetic orders.", "The ground state's moments on uranium are the spins alone, without the orbital moments that spin–orbit coupling brings. The real moments on uranium, and their order, may be quite different, or they may vanish.", "The ground state's two gaps alone don't show whether spin–orbit coupling has inverted the bands.", "With spin–orbit coupling a gap in r²SCAN+rVV10 is usually too narrow, unless the bands are inverted, so it needn't be nearer the real one than the gap without.", "r²SCAN+rVV10 can choose the wrong magnetic order, or give one to a crystal that really has none."], "caution": "Some of these results are doubtful; see the notes after them.", "structure": {"cell": {"a": 7.903, "b": 4.557, "c": 8.835, "beta": 107.29}, "sites": [["Rb", "1a", 0, 0, 0], ["Rb", "1e", 0.5, 0.5, 0], ["Y", "1f", 0, 0.5, 0.5], ["U", "1g", 0.5, 0, 0.5], ["Te", "2m", 0.2281, 0, 0.7033], ["Te", "2n", 0.2577, 0.5, 0.2936]], "relaxed_in": "r²SCAN+rVV10", "starting_structure": "a calculated one from the Alexandria database"}, "values": {"electron_mass_mₑ": 0.5, "electron_masses_by_direction_mₑ": {"along b": 0.28, "at 7° from [101]": 0.58, "along [10−1]": 1.4}, "electron_density_of_states_mass_mₑ": 0.91, "effective_density_of_conduction_states_at_300_K_per_cm3": 2.2e+19, "distance_to_the_next_conduction_band_of_its_spin_eV": 0.01, "hole_mass_mₑ": 3.3, "hole_masses_by_direction_mₑ": {"along b": 1.1, "at 3° from [101]": "over 50", "at 4° from [10−1]": "over 50"}, "hole_density_of_states_mass_mₑ": 5.3, "effective_density_of_valence_states_at_300_K_per_cm3": 3.1e+20, "distance_to_the_next_valence_band_of_its_spin_eV": 0.04}, "ground_state": {"method": "r²SCAN+rVV10", "program": "dft", "energy_above_hull_meV_per_atom": 3, "magnetic_order": "antiferromagnetic"}, "notes_on_the_results": {"notes": ["Spin–orbit coupling, which is left out, takes much of r²SCAN+rVV10's gap, so the real masses may be far from these, and even several times lighter.", "Holes: 1.11 mₑ along b, 280 at 3° from [101] and over 1700 at 4° from [10−1], with a harmonic mean of 3.31. Their density-of-states mass, with all bands and valleys, is 5.30 mₑ. At the edge's own wavevector, the next band of its spin lies 0.12 eV lower. Among the states within 0.1 eV of the edge, that vertical distance falls to about 0.04 eV.", "The gap of these bands, 0.38 eV, is well under HSE06's, 1.34, so a light band's mass is probably too light.", "The magnetic cell is twice as large as the crystal's primitive cell. That folds the bands, so the next band can be the same one, brought from another wavevector.", "The remaining notes are on the crystal's structure and ground state.", "In r²SCAN+rVV10, a gap as narrow as this crystal's is often half the real one, or less."]}, "run_times": {"this_property": ["r²SCAN+rVV10 single point with band energies, 7 runs (16 atoms, 64 k-points, spin-polarised): from 6.4 min (bands at 200 k-points) to 15 min (bands at 28 k-points) on 16 vCPUs, summing to 77 min.", "BoltzTraP2, band interpolation and Boltzmann transport (16 atoms, 10 bands, 708 irreducible k-points): 12 s on 4 vCPUs (AMD EPYC).", "Together these used 21 vCPU-hours."]}}